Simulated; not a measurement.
{"formula": "Rb3Mn2Br2Cl5", "space_group": "I4/mmm", "property": "lattice thermal conductivity", "of": {"temperature_K": 600}, "method": {"name": "the phonons' Boltzmann equation with three-phonon, four-phonon and isotope scattering but none by spins, and wave-like tunnelling between branches, on forces from r²SCAN+U+rVV10", "program": "The DFT code, phono3py 4.13 and FourPhonon 1.3, with our own scripts for the force constants", "known_error": "In our tests near 300 K, some in PBEsol, crystals that were too anharmonic for this method or had imaginary modes came out at 0.3 to 4 times the measured value."}, "notes": ["The crystal is taken as perfectly ordered, and any mixing of its elements on one kind of site, as in a solid solution, would usually lower the conductivity, and greatly if their masses differ widely.", "An element's sites are numbered in the order in which the structure lists them.", "Wavevectors q are in the reciprocal axes of the conventional cell.", "The remaining notes are on the crystal's structure and ground state.", "In our tests on five chlorides and bromides, the gap in r²SCAN with a U was up to 1.5 eV too narrow.", "r²SCAN+U+rVV10 can choose the wrong magnetic order, or give one to a crystal that really has none."], "caution": "Some of these results are doubtful; see the notes after them.", "structure": {"cell": {"a": 5.044, "c": 26.771}, "sites": [["Rb", "2a", 0, 0, 0], ["Rb", "4e", 0, 0, 0.1779], ["Mn", "4e", 0, 0, 0.4046], ["Br", "4e", 0, 0, 0.3052], ["Cl", "2b", 0, 0, 0.5], ["Cl", "8g", 0, 0.5, 0.0921]], "relaxed_in": "r²SCAN+U+rVV10 (U = 1.7 eV on Mn)", "starting_structure": "a calculated one from the Alexandria database"}, "values": {"conductivity_W_per_m_K": null}, "ground_state": {"method": "r²SCAN+U+rVV10", "program": "dft", "energy_above_hull_meV_per_atom": 0, "magnetic_order": "antiferromagnetic"}, "notes_on_the_results": {"notes": ["The conductivity isn't settled, since in displacements as large as thermal motion's at 600 K the cubic forces are 35.1% of the harmonic ones, and we trust force constants of the lattice at rest only up to 30%. The fitted force constants give no imaginary phonon.", "Its phonons' widths are on average 20.8% of their frequencies, counting none as over 100%, where we trust this perturbation theory only up to 8%. Without four-phonon scattering, whose calculated rates are unsure once they are so high, the mean width would be 10.8%. The solution itself came to 0.52 W/(m K), as a mean over directions. That and the figures below may be far off, and count as no values. In our tests, crystals that were too anharmonic mostly came out at 0.4 to 0.9 times their measured conductivities, but CuI at 4 times. The force constants were fitted to the forces in 40 randomly displaced supercells, with Born charges found by perturbation theory with PBEsol+U, on the crystal as relaxed in that, with a U of 3.9 eV on Mn.", "By direction, the solution came to 0.59 W/(m K) in the plane of a and b, and 0.39 along c.", "The forces are those of the antiferromagnetic state that was calculated, at 0 K. Its spins then have less symmetry than the crystal, so the fit averages the force constants over their domains, and misses the harmonic forces by 0.7%. Heat that the spins carry is left out, and so is their scattering of phonons. That scattering would lower the lattice's part, above all where the spins are disordered. In our test at 300 K, MnF₂, MnO and MnTe, and NiO and Fe₂O₃ with a U, came out at 0.7 to 1.4 times their measured conductivities, but Cr₂O₃ at 3.4 times.", "The heat capacity is 1.45 MJ/(m³ K). In displacements as large as classical thermal motion's, the cubic forces are 35% of the harmonic ones. The strongest bonds set that figure, which says little of a loosely held atom. Over all the modes, most of which carry little heat, the phonons' widths are on average 20.8% of their frequencies, and would be 10.8% without four-phonon scattering. Four-phonon collisions make 27% of the scattering of those that carry the heat.", "Half of the heat is carried by phonons below 38 cm⁻¹, and nine tenths below 175, in a spectrum that reaches 293. Half is carried by free paths of over 2.6 nm, in modes that hold 1.6% of the heat capacity. Half is carried by phonons that are faster than 1.8 km/s, and half by those that live longer than 1.6 ps. These medians follow whichever modes still carry the heat, so more scattering can raise them.", "By frequency, in steps of 25 cm⁻¹ from zero, the shares of the heat are 34, 26, 7, 5, 3, 7, 9, 3 and 3%, with 4% above 225. By branch, counted from the lowest at each wavevector, the first 6 carry 20, 19, 15, 4, 4 and 1%, and the other 30 together 37%.", "These are the 8 modes with the largest shares of the heat on this mesh of 726 wavevectors, each with its number of equivalent wavevectors, its frequency, speed and lifetime, and their joint share: branch 3 at q = (1/11, 0, 1/3), ×8, 25 cm⁻¹, 3.2 km/s, 5.0 ps, 3.9%; branch 3 at q = (1/11, 0, 0), ×4, 23 cm⁻¹, 3.5 km/s, 5.8 ps, 3.4%; branch 2 at q = (0, 0, 1/3), ×2, 6 cm⁻¹, 1.3 km/s, 110 ps, 2.7%; branch 1 at q = (0, 0, 1/3), ×2, 6 cm⁻¹, 1.3 km/s, 110 ps, 2.7%; branch 1 at q = (1/11, 0, 0), ×4, 9 cm⁻¹, 1.7 km/s, 18 ps, 2.6%; branch 2 at q = (1/11, 0, 1/3), ×8, 15 cm⁻¹, 2.3 km/s, 5.2 ps, 2.1%; branch 3 at q = (1/11, 1/11, 1/3), ×8, 32 cm⁻¹, 3.1 km/s, 3.1 ps, 2.0%; branch 1 at q = (1/11, 0, 1/3), ×8, 14 cm⁻¹, 2.0 km/s, 5.8 ps, 1.8%. The modes nearest Γ also stand for the longer waves that the mesh misses, so their shares, and those of the lowest frequencies, depend on the mesh. The four-phonon rates are sampled at random, so the lifetime and share of a mode that is scattered mostly that way can be far off.", "It would be 27% higher without four-phonon scattering, the same with one isotope of each element, and the same by relaxation times, which treat every collision as resisting the flow. Tunnelling between modes gives 44% of it, or 0.23 W/(m K), which is left out of the shares of the heat above. Our own correction for the longest sound waves, which phono3py's mesh samples poorly, gives 6% of the conductivity. In grains of 100 nm, whose walls scatter every phonon, it is 0.50 W/(m K), or 96% as much. That includes 0.23 W/(m K) of tunnelling, which was calculated again with the walls' scattering added to the modes' widths. Of the heat in those grains, tunnelling aside, half is carried below 43 cm⁻¹ and nine tenths below 181, and the lowest three branches carry 50%. With tunnelling, the conductivity within such a grain is 0.57 W/(m K) along a, 0.57 along b and 0.35 along c. Tunnelling isn't calculated again for the mean values without four-phonon scattering and with one isotope of each element, but is held at 0.23 W/(m K).", "By the fitted force constants, the lowest optical mode at Γ is 32 cm⁻¹, moving the atoms mostly perpendicular to c, with 42% of its kinetic energy on Rb (42% on Rb2), 33% on Br, 14% on Cl (14% on Cl2) and 10% on Mn; and the lowest mode of the waves that double the cell, at the zone-boundary point q = (0, 0, 1), is 13 cm⁻¹, moving the atoms mostly perpendicular to c, with 36% of its kinetic energy on Rb (23% on Rb2 and 14% on Rb1), 26% on Cl (21% on Cl2), 22% on Br and 16% on Mn. Under 40 cm⁻¹ the fit can be off by tens of cm⁻¹, and can hide a weak instability. A mode can be low because its atoms are heavy, so these shares needn't show which atom is held most loosely.", "At 600 K its phonons are strongly damped. Heat then also shifts their frequencies, which is left out, and can change the value by a third or more.", "A separate calculation of its harmonic spectrum, by frozen waves, found no imaginary mode at its own wavevectors."]}, "run_times": {"this_property": ["Drawing of randomly displaced supercells: 1 s on 4 vCPUs (AMD EPYC).", "r²SCAN+U+rVV10 single point, 44 runs (spin-polarised): from 15 s (72 atoms, 2 k-points) to 6.8 min (120 atoms, 6 k-points) on 16 vCPUs, summing to 33 min.", "PBEsol+U single point (24 atoms, 24 k-points, spin-polarised): 58 s on 4 vCPUs (Intel Xeon).", "PBEsol+U single point (24 atoms, 64 k-points, spin-polarised): 48 s on 16 vCPUs (Intel Xeon).", "PBEsol+U relaxation (24 atoms, 24 k-points, spin-polarised, 4 steps): 18 s on 16 vCPUs (Intel Xeon).", "PBEsol+U single point with band energies, 2 runs (24 atoms, 64 k-points, spin-polarised): 31 s (bands at 11 k-points) and 41 s (bands at 34 k-points) on 16 vCPUs (Intel Xeon).", "PBEsol+U DFPT permittivity and Born charges with their ground state (24 atoms, 24 k-points, further k-points of its own for the field's response, spin-polarised): 47 s on 16 vCPUs (Intel Xeon).", "phono3py and FourPhonon, phonon Boltzmann transport with three-phonon scattering and randomly sampled four-phonon processes, after a fit of force constants to given forces (12 atoms, 726 three-phonon q-points): 3.7 min on 16 vCPUs (Intel Xeon).", "Together these used 11 vCPU-hours."]}}